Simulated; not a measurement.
{"formula": "C12H24CdN10O10", "space_group": "P-1", "property": "effective masses", "method": {"name": "r²SCAN+rVV10 without spin–orbit coupling or phonons, as the bare bands' conductivity masses, averaged over each edge's carriers at 300 K", "program": "The DFT code and BoltzTraP2 26.3.1"}, "notes": ["A carrier's mass is the harmonic mean over directions.", "The distance to the next band is the least at one k-point, among the states within 0.1 eV of the edge.", "A density-of-states mass gives the effective density of states at 300 K, and can lie under the conductivity mass where a band isn't parabolic.", "Values are capped at 50 mₑ. A heavier mass is only rough, and the interpolation's noise can make it far too light.", "Coordinates of k are in the reciprocal axes of the conventional cell.", "The remaining notes are on the crystal's structure and ground state.", "In a crystal of molecules, the gap in r²SCAN+rVV10 was typically 35 to 45% narrower than by G₀W₀ in our tests."], "structure": {"cell": {"a": 7.64, "b": 7.522, "c": 9.725, "alpha": 77.33, "beta": 82.2, "gamma": 66.24}, "sites": [["Cd", "1a", 0, 0, 0], ["C", "2i", 0.1181, 0.5218, 0.7581], ["C", "2i", 0.2135, 0.524, 0.5084], ["C", "2i", 0.2864, 0.0026, 0.3708], ["C", "2i", 0.354, 0.4282, 0.4081], ["C", "2i", 0.416, 0.2611, 0.6906], ["C", "2i", 0.4881, 0.7416, 0.5502], ["O", "2i", 0.068, 0.6749, 0.4825], ["O", "2i", 0.0788, 0.092, 0.7652], ["O", "2i", 0.2216, 0.6896, 0.0101], ["O", "2i", 0.2316, 0.0992, 0.0465], ["O", "2i", 0.446, 0.1905, 0.8165], ["N", "2i", 0.2559, 0.4306, 0.6483], ["N", "2i", 0.3681, 0.4713, 0.2652], ["N", "2i", 0.3815, 0.7999, 0.6648], ["N", "2i", 0.4571, 0.8266, 0.4118], ["N", "2i", 0.4742, 0.6662, 0.7755], ["H", "2i", 0.006, 0.1889, 0.6874], ["H", "2i", -0.0082, 0.4867, 0.7648], ["H", "2i", 0.0764, 0.6809, 0.7302], ["H", "2i", 0.185, -0.0108, 0.7209], ["H", "2i", 0.1851, 0.4685, 0.8584], ["H", "2i", 0.1852, 0.9641, 0.3269], ["H", "2i", 0.2195, 0.0657, 0.464], ["H", "2i", 0.2719, 0.6224, 0.1041], ["H", "2i", 0.2905, 0.1466, 0.9583], ["H", "2i", 0.3302, 0.6718, 0.9396], ["H", "2i", 0.3383, 0.9941, 0.0973], ["H", "2i", 0.3262, 0.1091, 0.2922]], "relaxed_in": "r²SCAN+rVV10", "starting_structure": "a measured one from the Crystallography Open Database"}, "values": {"electron_mass_mₑ": 17, "electron_masses_by_direction_mₑ": {"at 5° from the normal to the bc plane": 7.1, "at 3° from b": 26, "normal to the ab plane": "over 50"}, "electron_density_of_states_mass_mₑ": 11, "effective_density_of_conduction_states_at_300_K_per_cm3": 9.2e+20, "conduction_bottom_at": "zone-boundary point k = (0, 0, 0.5)", "distance_to_the_next_conduction_band_eV": 0.26, "hole_mass_mₑ": 17, "hole_masses_by_direction_mₑ": {"at 11° from b": 10, "at 11° from the normal to the bc plane": 13, "normal to the ab plane": "over 50"}, "hole_density_of_states_mass_mₑ": 11, "effective_density_of_valence_states_at_300_K_per_cm3": 9e+20, "valence_top_at": "Γ", "distance_to_the_next_valence_band_eV": 0.0}, "ground_state": {"method": "r²SCAN+rVV10", "program": "dft", "energy_above_hull_meV_per_atom": 164, "magnetic_order": "none"}, "notes_on_the_results": {"notes": ["Electrons, whose edge lies at the zone-boundary point k = (0, 0, 0.5): 7.12 mₑ at 5° from the normal to the bc plane, 26.3 at 3° from b and 690 normal to the ab plane, with a harmonic mean of 16.7. Their density-of-states mass, with all bands and valleys, is 11.0 mₑ. At the edge's own wavevector, the next band lies 0.34 eV higher. Among the states within 0.1 eV of the edge, that vertical distance falls to about 0.26 eV.", "The valence band comes within 0.02 eV of its top at the zone-boundary point k = (0, 0, 0.5) too.", "Holes, whose edge lies at Γ: 10.5 mₑ at 11° from b, 13.1 at 11° from the normal to the bc plane and 550 normal to the ab plane, with a harmonic mean of 17.3. Their band comes within 0.02 eV of that edge at the zone-boundary point k = (0, 0, 0.5), where the gap counts as direct. Their density-of-states mass, with all bands and valleys, is 10.9 mₑ. At the edge's own wavevector, the next band lies 0.23 eV lower. Among the states within 0.1 eV of the edge, that vertical distance falls to zero.", "The remaining notes are on the crystal's structure and ground state.", "Its volume ends 5% smaller than in the measured structure from which it began. The calculation leaves out thermal and zero-point expansion."], "on_the_method": {"known_error": "We have no test on crystals of molecules or on bands as narrow as its electrons' and holes', whose masses depend strongly on the functional, and whose real carriers often hop as small polarons."}}, "run_times": {"this_property": ["r²SCAN+rVV10 single point with band energies, 5 runs (57 atoms, 3×3×3 k-mesh): from 14 s (bands at 27 k-points) to 56 s (bands at 320 k-points) on 16 vCPUs (AMD EPYC), summing to 2.5 min.", "BoltzTraP2, band interpolation and Boltzmann transport (57 atoms, 4 bands, 332 irreducible k-points): 5 s on 4 vCPUs (Intel Xeon).", "Together these used 40 vCPU-minutes."]}}